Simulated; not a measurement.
{"material": "amorphous Zr₅₄La₄₆ oxide", "nominal_atomic_percent": {"La": 16.61, "O": 63.9, "Zr": 19.49}, "how_its_cells_were_made": "The learned potential PET-MAD-S 1.6 cooled 6 melts of about 97 atoms (starting temperature 3900 to 4500 K) at 87 to 270 K/ps, with its pressure corrected to DFT's, to 45% of their starting temperature, and then to 300 K in a few ps. VASP, in r²SCAN+rVV10 without spin, then relaxed each glass's atoms and volume at 0 K. Springs kept the hot anions from pairing. So fast a quench leaves more disorder than a real glass has, and the composition may really crystallise or unmix.", "cell": "Number 5 of 6. One cell's values scatter about the glass's.", "atoms_in_the_cell": {"La": 16, "O": 62, "Zr": 19}, "structure": {"method": "A learned potential's quench, last relaxed in r²SCAN+rVV10 by our DFT code.", "cubic_cell_side_angstrom": 11.202, "positions_angstrom": {"La": [[2.55, 6.22, 0.84], [8.58, 0.89, 3.01], [4.16, 3.21, 3.13], [10.14, 0.3, 8.21], [2.6, 5.25, 8.12], [10.02, 6.27, 7.85], [8.2, 5.31, 4.13], [4.5, 3.07, 10.52], [10.53, 9.06, 2.4], [0.34, 6.63, 4.57], [7.92, 8.91, 5.76], [9.61, 5.99, 0.74], [2.42, 1.21, 8.12], [6.48, 8.64, 2.34], [7.17, 4.46, 8.62], [4.78, 6.73, 5.1]], "O": [[1.47, 10.18, 1.54], [0.65, 8.08, 7.89], [1.96, 7.35, 2.78], [5.58, 8.74, 9.65], [7.53, 1.5, 0.99], [4.6, 1.65, 1.23], [0.64, 5.33, 6.55], [9.6, 7.27, 5.82], [0.59, 5.91, 9.6], [8.29, 1.72, 9.09], [2.65, 0.33, 10.53], [5.37, 5.31, 7.21], [1.97, 3.62, 3.65], [8.03, 10.1, 8.54], [9.98, 11.05, 1.28], [5.24, 5.66, 9.9], [5.92, 8.03, 6.6], [7.56, 5.13, 1.95], [9.56, 4.34, 10.06], [10.78, 1.85, 10.26], [0.56, 4.61, 1.05], [2.96, 0.22, 3.45], [0.82, 10.79, 6.88], [10.79, 4.29, 4.21], [11.18, 1.38, 3.75], [4.1, 2.86, 8.16], [1.16, 3.25, 8.38], [4.79, 1.85, 4.98], [4.44, 10.13, 0.86], [3.05, 4.32, 6.0], [4.61, 9.01, 3.85], [2.57, 8.17, 10.46], [2.13, 1.81, 5.89], [1.48, 1.82, 1.28], [7.52, 6.93, 8.6], [9.66, 7.87, 9.84], [3.02, 10.28, 5.53], [8.58, 9.76, 3.62], [8.2, 2.79, 4.35], [6.12, 11.14, 2.98], [5.94, 10.86, 6.36], [6.68, 2.53, 7.13], [6.92, 3.74, 10.8], [0.18, 10.23, 9.9], [2.54, 4.27, 10.4], [8.66, 4.52, 6.79], [4.41, 4.48, 1.22], [0.69, 9.56, 4.26], [2.47, 7.75, 5.29], [7.38, 9.88, 0.37], [3.48, 7.45, 7.77], [4.91, 7.03, 1.6], [5.52, 4.52, 4.57], [9.74, 2.85, 1.51], [0.18, 7.59, 0.65], [3.26, 10.18, 8.26], [7.47, 7.2, 0.31], [8.49, 0.53, 6.55], [9.81, 6.79, 2.91], [5.63, 0.55, 9.79], [10.67, 2.25, 6.46], [6.93, 7.3, 4.22]], "Zr": [[6.82, 0.51, 7.99], [0.52, 3.87, 10.19], [4.87, 11.06, 4.67], [6.12, 0.22, 0.57], [3.01, 0.37, 1.43], [0.29, 3.13, 2.54], [6.07, 5.66, 0.71], [5.44, 7.18, 8.32], [2.24, 8.96, 6.97], [4.9, 3.43, 6.29], [8.7, 2.57, 6.19], [0.5, 8.19, 9.98], [2.6, 9.04, 3.61], [8.71, 2.59, 10.95], [1.21, 0.3, 4.96], [3.8, 9.67, 10.11], [0.98, 3.52, 5.66], [0.34, 0.33, 0.25], [7.77, 8.57, 9.99]]}}, "density": {"method": "The volume that VASP's r²SCAN+rVV10 gave after the learned potential's quench.", "known_error": "It was 4% from the measured density (root mean square) in 45 oxide glasses and dense films.", "g_per_cm3": 5.84}, "thermal_conductivity": {"method": "Calculated by the harmonic theory of Allen and Feldman, in r²SCAN+rVV10 without spin, by our plane-wave PAW DFT code. That relaxed the cell's atoms again at its volume, to 0.003 eV/Å, and found its force constants by perturbation theory, at 500 eV and Γ. They were interpolated to 4×4×4 wavevectors, with the long-ranged forces of the Born charges. A mode's diffusivity sums its couplings to the others by the heat flux, and we gave that sum's delta function a Gaussian's standard deviation of 0.99 meV, which is four spacings of the lower half of the modes. The modes have Bose–Einstein statistics, and the structure is frozen at every temperature. Anharmonicity, the long free paths of sound waves, any electrons' heat and a film's interfaces are left out.", "known_error": "It usually reads low, and it failed its check on films. For about 55 bulk oxide glasses at room temperature, it gave a median 0.8 of the measured value, and 0.65 to 1.1 for eight in ten. About a quarter of those were measured as diffusivities, which we multiplied by our own heat capacities. For 19 oxide and nitride films the median was 0.8 too, but that range was 0.5 to 1.6, and it predicted the changes between one laboratory's films no better than assuming none. In–Zn and In–Ga–Zn oxides read 0.45 to 0.75, and no oxide of Hf or Zr could be checked. Other temperatures are nearly unchecked, and the cold values can be much lower still, as Si₃N₄'s was at 100 K.", "cautions": ["Some of these results are doubtful; see the notes after them."], "at_300_k_w_per_m_k": 0.861, "along_x_y_and_z_at_300_k_w_per_m_k": [0.816, 0.857, 0.909], "by_temperature_w_per_m_k": {"100 K": 0.471, "150 K": 0.631, "200 K": 0.74, "250 K": 0.812, "300 K": 0.861, "400 K": 0.919, "500 K": 0.95, "600 K": 0.968}, "notes_on_the_results": {"cautions": ["In this cell, the Bragg reflections are near or over our limit for a glass, so there may be some crystalline order.", "In this cell, some interpolated modes away from Γ are imaginary, and are left out."]}}, "dielectric_response": {"method": "Perturbation theory in r²SCAN+rVV10 by our DFT code, on a shifted 2×2×2 mesh, with the ions' part from the harmonic modes at Γ. One soft mode can dominate that part in a cell.", "known_error": "These weren't themselves checked against measurements. In 356 oxide cells both constants were a median 2% above those of a method in VASP, whose static constant erred by about 25% against measured oxides. That one was 1.6 to 1.8 times too high for five of nine films with much La or Zr, and only 0.4 to 0.6 of the four highest measured constants, those of Nb₂O₅, SrTa₂O₆, LaLuO₃ and a bismuth borate.", "electronic_dielectric_constant": 4.48, "static_dielectric_constant": 31.8, "mean_born_charges_e": {"La": 4.22, "O": -2.67, "Zr": 5.15}}, "notes_on_the_results": {"remarks": ["1 of the 6 melts showed Bragg peaks at first, and ended amorphous only when cooled again, faster."]}, "run_times": ["r²SCAN+rVV10 relaxation, perturbation theory with a field and Allen–Feldman sums in our DFT code (97 atoms): 567 s on 16 vCPUs (AMD EPYC)."]}